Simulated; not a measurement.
{"series": "A molecule breaks one of a surface atom's bonds (the etchant: HF; the surface: amorphous SiO₂ with 1.4 free OH per nm²; the site: 1; the bond: to *O (a back bond); the atom's end groups: F; the atom's bonds to the solid: 3)", "what_changes": "the proton's relay", "about": "These values are gathered from the members' own records, and the series may have further members that aren't given here. A pair of members is compared in the methods that have both. The methods disagree on it if two put it in opposite orders, each by more than any stated margin, and it's otherwise too close to tell if one is within that margin. Signs are counted likewise. A percentage is null where the mean size is within the margin. Agreement between methods doesn't show that they're right.", "quantities": [{"quantity": "the barrier from the lowest earlier minimum on the surface to the saddle, in eV", "methods_and_checks": ["Plane-wave PAW DFT on slabs in VASP 6.6.1, with no zero-point terms. A learned potential proposed the structures, r²SCAN+rVV10 converged them, and any other method is a single point on those. Where 17 saddles from the same search were set against experiments, mostly for small molecules on silicon and metals, r²SCAN+rVV10's energy from the gas was off by 0.38 eV on average (70% of their mean size), and too low in 16. Against seven measured activation energies of eliminations from silanes, halodisilanes and germanes in the gas, r²SCAN+rVV10 with zero-point terms was off by 0.18 eV on average (8%), and missed our mark on the changes between like reactions (0.28 eV off, or about 100% of their mean size). On those molecules ωB97M-V (7%) and CCSD(T) (5%) met our marks. The highest step of one atom's removal didn't predict the measured activation energies of eight whole etches of Si and SiO₂, and missed our mark. Three of those, all by halogens or their atoms, had a stage for which no path to a stable product was found, and the other five were off by 0.8 eV on average (about 80%). These checks, and any counts of repeated searches, are from calculations in our DFT code, another code. The quickest 26 of 28 steps that were searched afresh in both codes had the same sort of outcome, though in one a search found only a part of the path. Their r²SCAN+rVV10 barriers and other energies differed by a mean 0.018 eV (under 2%), and by at most 0.05 eV but for two reaction energies (0.13 and 0.28 eV), whose searches probably found different products. The other 2 weren't compared. RPBE has no dispersion term, so can put a state that dispersion binds, as it does a large adsorbed molecule, far too high. The methods' agreement is therefore also counted without it. A value “on a cluster” is a hybrid's on the slab, corrected to the named method on a cluster that is cut from it, and so isn't independent of that hybrid's."], "members": [{"member": "HF", "note": "Its own record lists a doubt. Its adsorbed state has a molecule bonded to another atom than the reacting one, and a rise from there includes any release of that. ", "r²SCAN+rVV10": 0.94, "HSE06-D3(BJ)": 1.03, "rev-vdW-DF2": 0.93, "RPBE": 1.13, "ωB97M-V on a cluster": 1.1}, {"member": "H₂O", "note": "Its own record lists a doubt.", "r²SCAN+rVV10": 0.38, "HSE06-D3(BJ)": 0.48, "rev-vdW-DF2": 0.39, "RPBE": 0.57, "ωB97M-V on a cluster": 0.44}, {"member": "NH₃", "note": "Only a later part of the step has a saddle."}, {"member": "a group of the surface", "note": "Its own record lists a doubt.", "r²SCAN+rVV10": 1.55, "HSE06-D3(BJ)": 1.66, "rev-vdW-DF2": 1.59, "RPBE": 1.75, "ωB97M-V on a cluster": 1.66}, {"member": "none", "note": "Its own record lists a doubt.", "r²SCAN+rVV10": 0.76, "CCSD(T) on a cluster": 1.01, "HSE06-D3(BJ)": 0.87, "rev-vdW-DF2": 0.77, "RPBE": 1.03, "ωB97M-V on a cluster": 0.88}], "agreement": {"margin": 0.03, "all methods but RPBE and ωB97M-V on a cluster and CCSD(T) on a cluster": {"on_each_member's_sign": {"agree": 4, "disagree": 0}, "on_each_pair's_order": {"agree": 6, "disagree": 0}}, "all methods": {"on_each_member's_sign": {"agree": 4, "disagree": 0}, "on_each_pair's_order": {"agree": 6, "disagree": 0}}, "HSE06-D3(BJ) against r²SCAN+rVV10": {"on_each_member's_sign": {"agree": 4, "disagree": 0}, "on_each_pair's_order": {"agree": 6, "disagree": 0}, "mean_difference": 0.102, "mean_absolute_difference_as_percent_of_the_mean_size": 11.3, "mean_absolute_difference_in_changes_between_members_as_percent_of_their_mean_size": 1.9}, "rev-vdW-DF2 against r²SCAN+rVV10": {"on_each_member's_sign": {"agree": 4, "disagree": 0}, "on_each_pair's_order": {"agree": 6, "disagree": 0}, "mean_difference": 0.0125, "mean_absolute_difference_as_percent_of_the_mean_size": 1.9, "mean_absolute_difference_in_changes_between_members_as_percent_of_their_mean_size": 4.1}, "RPBE against r²SCAN+rVV10": {"on_each_member's_sign": {"agree": 4, "disagree": 0}, "on_each_pair's_order": {"agree": 6, "disagree": 0}, "mean_difference": 0.212, "mean_absolute_difference_as_percent_of_the_mean_size": 23.4, "mean_absolute_difference_in_changes_between_members_as_percent_of_their_mean_size": 6.8}, "ωB97M-V on a cluster against r²SCAN+rVV10": {"on_each_member's_sign": {"agree": 4, "disagree": 0}, "on_each_pair's_order": {"agree": 6, "disagree": 0}, "mean_difference": 0.113, "mean_absolute_difference_as_percent_of_the_mean_size": 12.4, "mean_absolute_difference_in_changes_between_members_as_percent_of_their_mean_size": 8.4}}}, {"quantity": "the largest rise on the whole way from the reactants to the products, any desorption included, in eV", "methods_and_checks": ["Plane-wave PAW DFT on slabs in VASP 6.6.1, with no zero-point terms. A learned potential proposed the structures, r²SCAN+rVV10 converged them, and any other method is a single point on those. Where 17 saddles from the same search were set against experiments, mostly for small molecules on silicon and metals, r²SCAN+rVV10's energy from the gas was off by 0.38 eV on average (70% of their mean size), and too low in 16. Against seven measured activation energies of eliminations from silanes, halodisilanes and germanes in the gas, r²SCAN+rVV10 with zero-point terms was off by 0.18 eV on average (8%), and missed our mark on the changes between like reactions (0.28 eV off, or about 100% of their mean size). On those molecules ωB97M-V (7%) and CCSD(T) (5%) met our marks. The highest step of one atom's removal didn't predict the measured activation energies of eight whole etches of Si and SiO₂, and missed our mark. Three of those, all by halogens or their atoms, had a stage for which no path to a stable product was found, and the other five were off by 0.8 eV on average (about 80%). These checks, and any counts of repeated searches, are from calculations in our DFT code, another code. The quickest 26 of 28 steps that were searched afresh in both codes had the same sort of outcome, though in one a search found only a part of the path. Their r²SCAN+rVV10 barriers and other energies differed by a mean 0.018 eV (under 2%), and by at most 0.05 eV but for two reaction energies (0.13 and 0.28 eV), whose searches probably found different products. The other 2 weren't compared. RPBE has no dispersion term, so can put a state that dispersion binds, as it does a large adsorbed molecule, far too high. The methods' agreement is therefore also counted without it. A value “on a cluster” is a hybrid's on the slab, corrected to the named method on a cluster that is cut from it, and so isn't independent of that hybrid's."], "members": [{"member": "HF", "note": "Its own record lists a doubt. Its adsorbed state has a molecule bonded to another atom than the reacting one, and a rise from there includes any release of that. ", "r²SCAN+rVV10": 0.94, "HSE06-D3(BJ)": 1.03, "rev-vdW-DF2": 0.93, "RPBE": 1.13, "ωB97M-V on a cluster": 1.1}, {"member": "H₂O", "note": "Its own record lists a doubt. It includes the relay's own desorption.", "r²SCAN+rVV10": 0.54, "HSE06-D3(BJ)": 0.48, "rev-vdW-DF2": 0.49, "RPBE": 0.57, "ωB97M-V on a cluster": 0.47}, {"member": "NH₃", "note": "Only a later part of the step has a saddle."}, {"member": "a group of the surface", "note": "Its own record lists a doubt.", "r²SCAN+rVV10": 1.55, "HSE06-D3(BJ)": 1.66, "rev-vdW-DF2": 1.59, "RPBE": 1.75, "ωB97M-V on a cluster": 1.66}, {"member": "none", "note": "Its own record lists a doubt.", "r²SCAN+rVV10": 0.76, "CCSD(T) on a cluster": 1.01, "HSE06-D3(BJ)": 0.87, "rev-vdW-DF2": 0.77, "RPBE": 1.03, "ωB97M-V on a cluster": 0.88}], "agreement": {"margin": 0.03, "all methods but RPBE and ωB97M-V on a cluster and CCSD(T) on a cluster": {"on_each_member's_sign": {"agree": 4, "disagree": 0}, "on_each_pair's_order": {"agree": 6, "disagree": 0}}, "all methods": {"on_each_member's_sign": {"agree": 4, "disagree": 0}, "on_each_pair's_order": {"agree": 6, "disagree": 0}}, "HSE06-D3(BJ) against r²SCAN+rVV10": {"on_each_member's_sign": {"agree": 4, "disagree": 0}, "on_each_pair's_order": {"agree": 6, "disagree": 0}, "mean_difference": 0.0625, "mean_absolute_difference_as_percent_of_the_mean_size": 9.8, "mean_absolute_difference_in_changes_between_members_as_percent_of_their_mean_size": 16.5}, "rev-vdW-DF2 against r²SCAN+rVV10": {"on_each_member's_sign": {"agree": 4, "disagree": 0}, "on_each_pair's_order": {"agree": 6, "disagree": 0}, "mean_difference": -0.0025, "mean_absolute_difference_as_percent_of_the_mean_size": 2.9, "mean_absolute_difference_in_changes_between_members_as_percent_of_their_mean_size": 9.0}, "RPBE against r²SCAN+rVV10": {"on_each_member's_sign": {"agree": 4, "disagree": 0}, "on_each_pair's_order": {"agree": 6, "disagree": 0}, "mean_difference": 0.172, "mean_absolute_difference_as_percent_of_the_mean_size": 18.2, "mean_absolute_difference_in_changes_between_members_as_percent_of_their_mean_size": 22.7}, "ωB97M-V on a cluster against r²SCAN+rVV10": {"on_each_member's_sign": {"agree": 4, "disagree": 0}, "on_each_pair's_order": {"agree": 6, "disagree": 0}, "mean_difference": 0.08, "mean_absolute_difference_as_percent_of_the_mean_size": 12.1, "mean_absolute_difference_in_changes_between_members_as_percent_of_their_mean_size": 21.8}}}, {"quantity": "the saddle's energy from the gas, in eV", "methods_and_checks": ["Plane-wave PAW DFT on slabs in VASP 6.6.1, with no zero-point terms. A learned potential proposed the structures, r²SCAN+rVV10 converged them, and any other method is a single point on those. Where 17 saddles from the same search were set against experiments, mostly for small molecules on silicon and metals, r²SCAN+rVV10's energy from the gas was off by 0.38 eV on average (70% of their mean size), and too low in 16. Against seven measured activation energies of eliminations from silanes, halodisilanes and germanes in the gas, r²SCAN+rVV10 with zero-point terms was off by 0.18 eV on average (8%), and missed our mark on the changes between like reactions (0.28 eV off, or about 100% of their mean size). On those molecules ωB97M-V (7%) and CCSD(T) (5%) met our marks. The highest step of one atom's removal didn't predict the measured activation energies of eight whole etches of Si and SiO₂, and missed our mark. Three of those, all by halogens or their atoms, had a stage for which no path to a stable product was found, and the other five were off by 0.8 eV on average (about 80%). These checks, and any counts of repeated searches, are from calculations in our DFT code, another code. The quickest 26 of 28 steps that were searched afresh in both codes had the same sort of outcome, though in one a search found only a part of the path. Their r²SCAN+rVV10 barriers and other energies differed by a mean 0.018 eV (under 2%), and by at most 0.05 eV but for two reaction energies (0.13 and 0.28 eV), whose searches probably found different products. The other 2 weren't compared. RPBE has no dispersion term, so can put a state that dispersion binds, as it does a large adsorbed molecule, far too high. The methods' agreement is therefore also counted without it. A value “on a cluster” is a hybrid's on the slab, corrected to the named method on a cluster that is cut from it, and so isn't independent of that hybrid's."], "members": [{"member": "HF", "note": "Its own record lists a doubt. Its adsorbed state has a molecule bonded to another atom than the reacting one, and a rise from there includes any release of that. ", "r²SCAN+rVV10": -0.4, "HSE06-D3(BJ)": -0.09, "rev-vdW-DF2": -0.24, "RPBE": 0.64, "ωB97M-V on a cluster": -0.07}, {"member": "H₂O", "note": "Its own record lists a doubt.", "r²SCAN+rVV10": -0.83, "HSE06-D3(BJ)": -0.56, "rev-vdW-DF2": -0.67, "RPBE": 0.4, "ωB97M-V on a cluster": -0.57}, {"member": "NH₃", "note": "Only a later part of the step has a saddle."}, {"member": "a group of the surface", "note": "Its own record lists a doubt.", "r²SCAN+rVV10": 1.1, "HSE06-D3(BJ)": 1.27, "rev-vdW-DF2": 1.21, "RPBE": 1.65, "ωB97M-V on a cluster": 1.28}, {"member": "none", "note": "Its own record lists a doubt.", "r²SCAN+rVV10": 0.28, "CCSD(T) on a cluster": 0.61, "HSE06-D3(BJ)": 0.46, "rev-vdW-DF2": 0.37, "RPBE": 0.88, "ωB97M-V on a cluster": 0.48}], "agreement": {"margin": 0.03, "all methods but RPBE and ωB97M-V on a cluster and CCSD(T) on a cluster": {"on_each_member's_sign": {"agree": 4, "disagree": 0}, "on_each_pair's_order": {"agree": 6, "disagree": 0}}, "all methods": {"on_each_member's_sign": {"agree": 2, "disagree": 2}, "on_each_pair's_order": {"agree": 6, "disagree": 0}}, "HSE06-D3(BJ) against r²SCAN+rVV10": {"on_each_member's_sign": {"agree": 4, "disagree": 0}, "on_each_pair's_order": {"agree": 6, "disagree": 0}, "mean_difference": 0.232, "mean_absolute_difference_as_percent_of_the_mean_size": 35.6, "mean_absolute_difference_in_changes_between_members_as_percent_of_their_mean_size": 7.9}, "rev-vdW-DF2 against r²SCAN+rVV10": {"on_each_member's_sign": {"agree": 4, "disagree": 0}, "on_each_pair's_order": {"agree": 6, "disagree": 0}, "mean_difference": 0.13, "mean_absolute_difference_as_percent_of_the_mean_size": 19.9, "mean_absolute_difference_in_changes_between_members_as_percent_of_their_mean_size": 4.0}, "RPBE against r²SCAN+rVV10": {"on_each_member's_sign": {"agree": 2, "disagree": 2}, "on_each_pair's_order": {"agree": 6, "disagree": 0}, "mean_difference": 0.855, "mean_absolute_difference_as_percent_of_the_mean_size": 131.0, "mean_absolute_difference_in_changes_between_members_as_percent_of_their_mean_size": 38.3}, "ωB97M-V on a cluster against r²SCAN+rVV10": {"on_each_member's_sign": {"agree": 4, "disagree": 0}, "on_each_pair's_order": {"agree": 6, "disagree": 0}, "mean_difference": 0.242, "mean_absolute_difference_as_percent_of_the_mean_size": 37.2, "mean_absolute_difference_in_changes_between_members_as_percent_of_their_mean_size": 7.9}}}, {"quantity": "the adsorption energy, in eV", "methods_and_checks": ["Plane-wave PAW DFT on slabs in VASP 6.6.1, with no zero-point terms. A learned potential proposed the structures, r²SCAN+rVV10 converged them, and any other method is a single point on those. Where 17 saddles from the same search were set against experiments, mostly for small molecules on silicon and metals, r²SCAN+rVV10's energy from the gas was off by 0.38 eV on average (70% of their mean size), and too low in 16. Against seven measured activation energies of eliminations from silanes, halodisilanes and germanes in the gas, r²SCAN+rVV10 with zero-point terms was off by 0.18 eV on average (8%), and missed our mark on the changes between like reactions (0.28 eV off, or about 100% of their mean size). On those molecules ωB97M-V (7%) and CCSD(T) (5%) met our marks. The highest step of one atom's removal didn't predict the measured activation energies of eight whole etches of Si and SiO₂, and missed our mark. Three of those, all by halogens or their atoms, had a stage for which no path to a stable product was found, and the other five were off by 0.8 eV on average (about 80%). These checks, and any counts of repeated searches, are from calculations in our DFT code, another code. The quickest 26 of 28 steps that were searched afresh in both codes had the same sort of outcome, though in one a search found only a part of the path. Their r²SCAN+rVV10 barriers and other energies differed by a mean 0.018 eV (under 2%), and by at most 0.05 eV but for two reaction energies (0.13 and 0.28 eV), whose searches probably found different products. The other 2 weren't compared. RPBE has no dispersion term, so can put a state that dispersion binds, as it does a large adsorbed molecule, far too high. The methods' agreement is therefore also counted without it. A value “on a cluster” is a hybrid's on the slab, corrected to the named method on a cluster that is cut from it, and so isn't independent of that hybrid's."], "members": [{"member": "HF", "note": "Its own record lists a doubt. Its adsorbed state has a molecule bonded to another atom than the reacting one, and a rise from there includes any release of that. ", "r²SCAN+rVV10": -1.34, "HSE06-D3(BJ)": -1.12, "rev-vdW-DF2": -1.17, "RPBE": -0.5, "ωB97M-V on a cluster": -1.17}, {"member": "H₂O", "note": "Its own record lists a doubt.", "r²SCAN+rVV10": -1.21, "HSE06-D3(BJ)": -1.04, "rev-vdW-DF2": -1.06, "RPBE": -0.17, "ωB97M-V on a cluster": -1.01}, {"member": "NH₃", "note": "Its own record lists a doubt. Its path starts with one bond already parted, for which no saddle was located.", "r²SCAN+rVV10": -1.41, "HSE06-D3(BJ)": -1.27, "rev-vdW-DF2": -1.32, "RPBE": -0.53, "ωB97M-V on a cluster": -1.18}, {"member": "a group of the surface", "note": "Its own record lists a doubt.", "r²SCAN+rVV10": -0.45, "HSE06-D3(BJ)": -0.38, "rev-vdW-DF2": -0.39, "RPBE": -0.1, "ωB97M-V on a cluster": -0.38}, {"member": "none", "note": "Its own record lists a doubt.", "r²SCAN+rVV10": -0.47, "CCSD(T) on a cluster": -0.4, "HSE06-D3(BJ)": -0.4, "rev-vdW-DF2": -0.41, "RPBE": -0.14, "ωB97M-V on a cluster": -0.4}], "agreement": {"margin": 0.03, "all methods but RPBE and ωB97M-V on a cluster and CCSD(T) on a cluster": {"on_each_member's_sign": {"agree": 5, "disagree": 0}, "on_each_pair's_order": {"agree": 9, "disagree": 0, "too_close_to_tell": 1}}, "all methods": {"on_each_member's_sign": {"agree": 5, "disagree": 0}, "on_each_pair's_order": {"agree": 7, "disagree": 0, "too_close_to_tell": 3}}, "HSE06-D3(BJ) against r²SCAN+rVV10": {"on_each_member's_sign": {"agree": 5, "disagree": 0}, "on_each_pair's_order": {"agree": 9, "disagree": 0, "too_close_to_tell": 1}, "mean_difference": 0.134, "mean_absolute_difference_as_percent_of_the_mean_size": 13.7, "mean_absolute_difference_in_changes_between_members_as_percent_of_their_mean_size": 14.3}, "rev-vdW-DF2 against r²SCAN+rVV10": {"on_each_member's_sign": {"agree": 5, "disagree": 0}, "on_each_pair's_order": {"agree": 9, "disagree": 0, "too_close_to_tell": 1}, "mean_difference": 0.106, "mean_absolute_difference_as_percent_of_the_mean_size": 10.9, "mean_absolute_difference_in_changes_between_members_as_percent_of_their_mean_size": 11.1}, "RPBE against r²SCAN+rVV10": {"on_each_member's_sign": {"agree": 5, "disagree": 0}, "on_each_pair's_order": {"agree": 7, "disagree": 0, "too_close_to_tell": 3}, "mean_difference": 0.688, "mean_absolute_difference_as_percent_of_the_mean_size": 70.5, "mean_absolute_difference_in_changes_between_members_as_percent_of_their_mean_size": 69.9}, "ωB97M-V on a cluster against r²SCAN+rVV10": {"on_each_member's_sign": {"agree": 5, "disagree": 0}, "on_each_pair's_order": {"agree": 8, "disagree": 0, "too_close_to_tell": 2}, "mean_difference": 0.148, "mean_absolute_difference_as_percent_of_the_mean_size": 15.2, "mean_absolute_difference_in_changes_between_members_as_percent_of_their_mean_size": 16.1}}}, {"quantity": "the reaction energy, in eV", "methods_and_checks": ["Plane-wave PAW DFT on slabs in VASP 6.6.1, with no zero-point terms. A learned potential proposed the structures, r²SCAN+rVV10 converged them, and any other method is a single point on those. Where 17 saddles from the same search were set against experiments, mostly for small molecules on silicon and metals, r²SCAN+rVV10's energy from the gas was off by 0.38 eV on average (70% of their mean size), and too low in 16. Against seven measured activation energies of eliminations from silanes, halodisilanes and germanes in the gas, r²SCAN+rVV10 with zero-point terms was off by 0.18 eV on average (8%), and missed our mark on the changes between like reactions (0.28 eV off, or about 100% of their mean size). On those molecules ωB97M-V (7%) and CCSD(T) (5%) met our marks. The highest step of one atom's removal didn't predict the measured activation energies of eight whole etches of Si and SiO₂, and missed our mark. Three of those, all by halogens or their atoms, had a stage for which no path to a stable product was found, and the other five were off by 0.8 eV on average (about 80%). These checks, and any counts of repeated searches, are from calculations in our DFT code, another code. The quickest 26 of 28 steps that were searched afresh in both codes had the same sort of outcome, though in one a search found only a part of the path. Their r²SCAN+rVV10 barriers and other energies differed by a mean 0.018 eV (under 2%), and by at most 0.05 eV but for two reaction energies (0.13 and 0.28 eV), whose searches probably found different products. The other 2 weren't compared. RPBE has no dispersion term, so can put a state that dispersion binds, as it does a large adsorbed molecule, far too high. The methods' agreement is therefore also counted without it. A value “on a cluster” is a hybrid's on the slab, corrected to the named method on a cluster that is cut from it, and so isn't independent of that hybrid's. A relay comes back unchanged, so it can't change this energy. Any differences here only show which forms of the surface and the product each case's search found."], "members": [{"member": "HF", "note": "Its own record lists a doubt. Its adsorbed state has a molecule bonded to another atom than the reacting one, and a rise from there includes any release of that. It's to the lowest product found. The path's own is -1.96 eV in r²SCAN+rVV10.", "r²SCAN+rVV10": -2.01, "HSE06-D3(BJ)": -1.93, "rev-vdW-DF2": -1.69, "RPBE": -1.37}, {"member": "H₂O", "note": "Its own record lists a doubt. It's to the lowest product found. The path's own is -1.96 eV in r²SCAN+rVV10.", "r²SCAN+rVV10": -2.01, "HSE06-D3(BJ)": -1.93, "rev-vdW-DF2": -1.69, "RPBE": -1.38}, {"member": "NH₃", "note": "Its own record lists a doubt. It's to the lowest product found. The path's own is -1.96 eV in r²SCAN+rVV10.", "r²SCAN+rVV10": -2.01, "HSE06-D3(BJ)": -1.93, "rev-vdW-DF2": -1.69, "RPBE": -1.38}, {"member": "a group of the surface", "note": "Its own record lists a doubt. It's to the lowest product found, which is at another bond or site than the path. The path's own is -1.28 eV in r²SCAN+rVV10.", "r²SCAN+rVV10": -2.01, "HSE06-D3(BJ)": -1.93, "rev-vdW-DF2": -1.69, "RPBE": -1.38}, {"member": "none", "note": "Its own record lists a doubt. It's to the lowest product found. The path's own is -1.96 eV in r²SCAN+rVV10.", "r²SCAN+rVV10": -2.01, "HSE06-D3(BJ)": -1.93, "rev-vdW-DF2": -1.69, "RPBE": -1.38}], "agreement": {"margin": 0.03, "all methods but RPBE": {"on_each_member's_sign": {"agree": 5, "disagree": 0}, "on_each_pair's_order": {"agree": 0, "disagree": 0, "too_close_to_tell": 10}}, "all methods": {"on_each_member's_sign": {"agree": 5, "disagree": 0}, "on_each_pair's_order": {"agree": 0, "disagree": 0, "too_close_to_tell": 10}}, "HSE06-D3(BJ) against r²SCAN+rVV10": {"on_each_member's_sign": {"agree": 5, "disagree": 0}, "on_each_pair's_order": {"agree": 0, "disagree": 0, "too_close_to_tell": 10}, "mean_difference": 0.08, "mean_absolute_difference_as_percent_of_the_mean_size": 4.0, "mean_absolute_difference_in_changes_between_members_as_percent_of_their_mean_size": null}, "rev-vdW-DF2 against r²SCAN+rVV10": {"on_each_member's_sign": {"agree": 5, "disagree": 0}, "on_each_pair's_order": {"agree": 0, "disagree": 0, "too_close_to_tell": 10}, "mean_difference": 0.32, "mean_absolute_difference_as_percent_of_the_mean_size": 15.9, "mean_absolute_difference_in_changes_between_members_as_percent_of_their_mean_size": null}, "RPBE against r²SCAN+rVV10": {"on_each_member's_sign": {"agree": 5, "disagree": 0}, "on_each_pair's_order": {"agree": 0, "disagree": 0, "too_close_to_tell": 10}, "mean_difference": 0.632, "mean_absolute_difference_as_percent_of_the_mean_size": 31.4, "mean_absolute_difference_in_changes_between_members_as_percent_of_their_mean_size": null}}}]}